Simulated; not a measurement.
{"formula": "ZnCO3", "space_group": "R-3c", "property": "the elastic constants, and the bulk, shear and Young's moduli", "method": {"name": "small strains, starting from the crystal as relaxed in vdW-DF2", "program": "VASP 6.6.1", "run_in": "vdW-DF2", "as_run": ["VASP strained the relaxed crystal, in vdW-DF2."], "by_quantity": ["bulk modulus: vdW-DF2, Hill's mean"], "in_general": "The cell is strained slightly along each independent direction, its atoms are relaxed, and the elastic constants are read from the stresses, in the ground state's own method and magnetic order. The moduli are Hill's means for a dense polycrystal at 0 K. They say how a perfect crystal gives at first, and nothing of when it yields or breaks. Our DFT code, VASP or ABINIT gives the forces and stresses, and our own scripts fit the constants to them. Outside our DFT code they also relax the atoms, and they correct VASP's stress for its cutoff."}, "notes": ["VASP strained the relaxed crystal, in vdW-DF2."], "values": {"bulk_modulus_in_GPa": 108, "shear_modulus_in_GPa": 45, "Young's_modulus_in_GPa": 119}, "structure": {"cell": {"a": 4.777, "c": 15.437}, "sites": [["Zn", "6b", 0, 0, 0], ["C", "6a", 0, 0, 0.25], ["O", "18e", 0.2728, 0, 0.25]], "relaxed_in": "vdW-DF2", "starting_structure": "a measured one from the Crystallography Open Database"}, "notes_on_the_results": {"notes": ["Elastic constants in GPa (atoms relaxed under strains of about 1%, x along a and y in the plane of a and b): C₁₁ = 211, C₁₂ = 97.7, C₁₃ = 64.5, C₃₃ = 135, C₄₄ = 34.1, C₁₄ = 2.1.", "A polycrystal, by Hill's mean: bulk modulus 108 GPa, shear modulus 45.3 GPa, Young's modulus 119 GPa, Poisson's ratio 0.32."]}, "run_times": {"this_calculation": ["The learned potential PET-OMat, finite-difference Hessian to precondition DFT's relaxation, 4 runs (10 atoms): 9 to 11 s each on 4 vCPUs (AMD EPYC), summing to 41 s.", "VASP, vdW-DF2 relaxation in a fixed cell for the elastic constants, 4 runs (10 atoms, 196 k-points): from 63 s (3 steps) to 2.8 min (4 steps) on 16 vCPUs, summing to 7.3 min.", "Together these used 2.0 vCPU-hours."]}}